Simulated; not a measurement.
{"formula": "CrMo2S4", "space_group": "C2/c", "property": "orbital make-up of the electronic states", "method": {"name": "r²SCAN, with Löwdin's projections of the states", "program": "our DFT code", "known_error": "In our tests on 61 crystals, our DFT code and VASP agreed within 0.05 eV on a centre and 1 point on a share nine times in ten, but another choice of orbitals often changes a share by 10 to 60% of itself, and typically moves a centre by 0.1 eV, or by 0.3 for an early metal's d and 0.7 for a metal's p."}, "notes": ["Our DFT code projects the states on free atoms' orbitals, made orthogonal by Löwdin's method, and our own script averages over energy, so counts and shares are approximate.", "A shell's centre is the mean energy of the middle 80% of its filled states, over all its element's atoms, and its marks are the means around their 10% and 90% points. Its count includes its share of the bonds, so a formally empty shell has one too.", "Energies are from the Fermi level, and states are counted down to −17 eV. A shell may have gaps between its marks, so its centre is a mean and needn't be a level. Weight in a distant band can pull a mark far out, and the centre too.", "Densities of states are of both spins, and are converged to about 5%, except beside narrow peaks and in dips. Those at the Fermi level are averaged over about 0.1 eV, so beside a steep edge they take in its tail.", "The rest of the states lies in shells that aren't named, such as most elements' outer s, or in no orbital, as between the atoms. Most metals' empty p shells aren't projected on, so their neighbours' counts and shares take in part of that weight.", "The remaining notes are on the crystal's structure and ground state.", "A measured crystal that otherwise matches it is reported with a distortion to a lower symmetry, which the calculated one lacks.", "r²SCAN can give a metal moments that are too large, or that the real one lacks, and can choose the wrong order."], "caution": "The crystal's structure or ground state is in some doubt; see the notes after the results.", "values": {"filled_shells": {"Cr 3d": {"electrons_per_atom": 4.8, "centre_eV": -2.71, "lower_mark_eV": -6.1, "upper_mark_eV": -0.8}, "Mo 4d": {"electrons_per_atom": 5.2, "centre_eV": -3.53, "lower_mark_eV": null, "upper_mark_eV": -0.8}, "S 3p": {"electrons_per_atom": 4.5, "centre_eV": -4.84, "lower_mark_eV": -6.9, "upper_mark_eV": -2.5}}, "states_at_the_fermi_level_per_eV_per_atom": 0.13, "mean_states_per_eV_per_atom_in_ranges_from_the_fermi_level": {"−1.5 to 0 eV": 0.4, "−0.3 to 0 eV": 0.22, "0 to 0.3 eV": 0.24, "0 to 1.5 eV": 0.57}, "shares_at_the_fermi_level_percent": {"Mo 4d": 37, "Cr 3d": 37, "S 3p": 19, "the rest": 7}, "states_at_the_fermi_level_per_eV_per_atom_of_its_element": {"Cr 3d": 0.33, "Mo 4d": 0.17, "S 3p": 0.044}}, "structure": {"cell": {"a": 11.921, "b": 6.555, "c": 13.018, "beta": 113.76}, "sites": [["Cr", "4e", 0, 0.1235, 0.25], ["Cr", "4e", 0, 0.6318, 0.25], ["Mo", "8f", 0.1532, 0.1491, 0.5064], ["Mo", "8f", 0.1604, 0.3983, 0.0077], ["S", "8f", 0.0039, 0.1302, 0.606], ["S", "8f", 0.0111, 0.3824, 0.1133], ["S", "8f", 0.2167, 0.1279, 0.3545], ["S", "8f", 0.2338, 0.3777, 0.8655]], "relaxed_in": "r²SCAN", "starting_structure": "a measured one from the Crystallography Open Database"}, "ground_state": {"method": "r²SCAN", "program": "our DFT code", "energy_above_hull_meV_per_atom": 15, "magnetic_order": "antiferromagnetic"}, "notes_on_the_results": {"notes": ["Part of Mo 4d lies far down, among the s bands, which pull its lower mark down to −8.5 eV, so that isn't given as a value.", "Within 1.5 eV of the Fermi level the density of states, per eV and atom and averaged over about 0.1 eV, is highest (1.06) at the upper end of that range. Within 1.5 eV of the Fermi level it is lowest (0.13) at the Fermi level.", "The remaining notes are on the crystal's structure and ground state.", "The crystal's relaxation began in space group Cc with 28 atoms in the primitive cell, and ended within 0.03 Å of the higher symmetry of space group C2/c.", "The ground state's bands, in r²SCAN, touch or overlap only slightly, and that functional can close a real gap."]}, "run_times": {"this_property": ["Our DFT code, r²SCAN single point with density of states (56 atoms, 72 k-points, 360-point k-mesh for the density of states, spin-polarised): 14 min on 16 vCPUs (AMD EPYC)."]}}